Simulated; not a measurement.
{"formula": "BaPd(PO4)2", "space_group": "C2/m", "property": "infrared spectrum", "method": {"name": "r²SCAN, from the harmonic vibrations at Γ and the Born charges", "program": "dft", "known_error": "In our tests of r²SCAN on 200 measured infrared and Raman lines of 41 crystals, half of the frequencies were within 1.6% and nine in ten within 7%, soft ones worst, but no intensity was compared with a measurement."}, "notes": ["By symmetry, the optical modes are 9Ag + 6Bg, seen in Raman spectra alone; and 7Au + 11Bu, seen in infrared spectra alone.", "Only a few kinds of bond are examined in naming a mode's motion, so it may also stretch others.", "The lines are at their harmonic, transverse frequencies. Stability away from Γ wasn't calculated. Intensities are areas, averaged over directions and for a mole of the formula as it's written. A relative one has the largest as 100, and is null where symmetry forbids the line. Brackets give the direction of the field that is absorbed. Only the main shares of the kinetic energy are given.", "The remaining notes are on the crystal's structure and ground state.", "In our tests on compounds of Rh, Ir, Pd, Pt or Au with oxygen or a halogen, the gap in r²SCAN was typically 30 to 50% narrower than HSE06's, which may itself be too wide."], "structure": {"cell": {"a": 7.972, "b": 5.216, "c": 7.779, "beta": 95.59}, "sites": [["Ba", "2a", 0, 0, 0], ["Pd", "2c", 0, 0, 0.5], ["P", "4i", 0.3747, 0, 0.6963], ["O", "4i", 0.2471, 0, 0.5371], ["O", "4i", 0.3152, 0, 0.8753], ["O", "8j", 0.0098, 0.2577, 0.3118]], "relaxed_in": "r²SCAN", "starting_structure": "a calculated one from the Open Quantum Materials Database"}, "values": {"infrared_active_lines": 18, "strongest_line_cm-1": 877, "its_intensity_km_per_mol": 4006, "total_intensity_km_per_mol": 11371, "highest_polar_longitudinal_frequency_cm-1": 1161, "lines": [{"frequency_cm-1": 69, "symmetry": "Bu (⊥ b)", "relative_intensity": 0, "raman_active": false, "kinetic_energy": "Ba 67%, Pd 15%"}, {"frequency_cm-1": 72, "symmetry": "Au (∥ b)", "relative_intensity": 2, "raman_active": false, "kinetic_energy": "Ba 63%, O 20%"}, {"frequency_cm-1": 101, "symmetry": "Bg", "relative_intensity": null, "raman_active": true, "kinetic_energy": "O 100%", "motion": "turns PO₄ groups"}, {"frequency_cm-1": 148, "symmetry": "Bu (⊥ b)", "relative_intensity": 5, "raman_active": false, "kinetic_energy": "Ba 67%, O 17%"}, {"frequency_cm-1": 157, "symmetry": "Au (∥ b)", "relative_intensity": 0, "raman_active": false, "kinetic_energy": "O 89%", "motion": "turns PO₄ groups"}, {"frequency_cm-1": 172, "symmetry": "Ag", "relative_intensity": null, "raman_active": true, "kinetic_energy": "O 76%, P 24%", "motion": "shifts PO₄ groups"}, {"frequency_cm-1": 204, "symmetry": "Bu (⊥ b)", "relative_intensity": 4, "raman_active": false, "kinetic_energy": "O 76%, Pd 19%", "motion": "turns PO₄ groups"}, {"frequency_cm-1": 215, "symmetry": "Au (∥ b)", "relative_intensity": 0, "raman_active": false, "kinetic_energy": "O 99%", "motion": "turns PO₄ groups"}, {"frequency_cm-1": 219, "symmetry": "Bg", "relative_intensity": null, "raman_active": true, "kinetic_energy": "O 72%, P 28%", "motion": "shifts PO₄ groups"}, {"frequency_cm-1": 220, "symmetry": "Ag", "relative_intensity": null, "raman_active": true, "kinetic_energy": "O 69%, P 31%", "motion": "shifts PO₄ groups"}, {"frequency_cm-1": 312, "symmetry": "Bg", "relative_intensity": null, "raman_active": true, "kinetic_energy": "O 99%", "motion": "turns PO₄ groups"}, {"frequency_cm-1": 317, "symmetry": "Au (∥ b)", "relative_intensity": 14, "raman_active": false, "kinetic_energy": "O 53%, Pd 45%"}, {"frequency_cm-1": 329, "symmetry": "Bu (⊥ b)", "relative_intensity": 4, "raman_active": false, "kinetic_energy": "Pd 48%, O 40%"}, {"frequency_cm-1": 359, "symmetry": "Ag", "relative_intensity": null, "raman_active": true, "kinetic_energy": "O 85%, P 15%"}, {"frequency_cm-1": 392, "symmetry": "Bu (⊥ b)", "relative_intensity": 0, "raman_active": false, "kinetic_energy": "O 70%, Pd 17%", "motion": "bends PO₄ groups"}, {"frequency_cm-1": 411, "symmetry": "Ag", "relative_intensity": null, "raman_active": true, "kinetic_energy": "O 92%", "motion": "bends PO₄ groups"}, {"frequency_cm-1": 465, "symmetry": "Au (∥ b)", "relative_intensity": 7, "raman_active": false, "kinetic_energy": "O 82%, P 17%", "motion": "bends PO₄ groups"}, {"frequency_cm-1": 467, "symmetry": "Bu (⊥ b)", "relative_intensity": 2, "raman_active": false, "kinetic_energy": "O 51%, Pd 29%, P 20%"}, {"frequency_cm-1": 482, "symmetry": "Bg", "relative_intensity": null, "raman_active": true, "kinetic_energy": "O 95%", "motion": "bends PO₄ groups"}, {"frequency_cm-1": 525, "symmetry": "Bg", "relative_intensity": null, "raman_active": true, "kinetic_energy": "O 68%, P 32%", "motion": "bends PO₄ groups"}, {"frequency_cm-1": 525, "symmetry": "Ag", "relative_intensity": null, "raman_active": true, "kinetic_energy": "O 74%, P 26%", "motion": "bends PO₄ groups"}, {"frequency_cm-1": 539, "symmetry": "Bu (⊥ b)", "relative_intensity": 6, "raman_active": false, "kinetic_energy": "O 81%", "motion": "bends PO₄ groups"}, {"frequency_cm-1": 568, "symmetry": "Au (∥ b)", "relative_intensity": 3, "raman_active": false, "kinetic_energy": "O 60%, P 29%", "motion": "bends PO₄ groups"}, {"frequency_cm-1": 639, "symmetry": "Ag", "relative_intensity": null, "raman_active": true, "kinetic_energy": "O 79%, P 21%", "motion": "bends PO₄ groups"}, {"frequency_cm-1": 669, "symmetry": "Bu (⊥ b)", "relative_intensity": 9, "raman_active": false, "kinetic_energy": "O 70%, P 22%", "motion": "bends PO₄ groups"}, {"frequency_cm-1": 877, "symmetry": "Au (∥ b)", "relative_intensity": 100, "raman_active": false, "kinetic_energy": "O 67%, P 33%", "motion": "stretches P–O antisymmetrically"}, {"frequency_cm-1": 924, "symmetry": "Bu (⊥ b)", "relative_intensity": 39, "raman_active": false, "kinetic_energy": "O 79%, P 20%", "motion": "stretches P–O"}, {"frequency_cm-1": 948, "symmetry": "Ag", "relative_intensity": null, "raman_active": true, "kinetic_energy": "O 93%", "motion": "stretches P–O"}, {"frequency_cm-1": 954, "symmetry": "Bg", "relative_intensity": null, "raman_active": true, "kinetic_energy": "O 67%, P 33%", "motion": "stretches P–O antisymmetrically"}, {"frequency_cm-1": 993, "symmetry": "Bu (⊥ b)", "relative_intensity": 48, "raman_active": false, "kinetic_energy": "O 86%", "motion": "stretches P–O"}, {"frequency_cm-1": 1040, "symmetry": "Ag", "relative_intensity": null, "raman_active": true, "kinetic_energy": "O 74%, P 26%", "motion": "stretches P–O antisymmetrically"}, {"frequency_cm-1": 1088, "symmetry": "Bu (⊥ b)", "relative_intensity": 39, "raman_active": false, "kinetic_energy": "O 59%, P 41%", "motion": "stretches P–O antisymmetrically"}, {"frequency_cm-1": 1171, "symmetry": "Ag", "relative_intensity": null, "raman_active": true, "kinetic_energy": "O 58%, P 42%", "motion": "stretches P–O antisymmetrically"}]}, "ground_state": {"method": "r²SCAN", "program": "dft", "energy_above_hull_meV_per_atom": 2, "magnetic_order": "none"}, "notes_on_the_results": {"notes": ["The Born charges, as means over directions and each element's atoms, are 2.93 for Ba, 3.18 for Pd, 4.22 for P and −1.82 for O. A line's dipole needn't follow from the mean Born charges, since their principal values run from 2.27 to 4.15 for Ba, from 2.22 to 3.75 for Pd, from 2.58 to 5.55 for P and from −3.59 to −0.46 for O."]}, "run_times": {"this_property": ["r²SCAN DFPT Γ-point phonons, permittivity and Born charges with their ground state (12 atoms, 96 k-points, further k-points of its own for the field's response): 31 s on 16 vCPUs (Intel Xeon)."]}}